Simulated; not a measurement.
{"formula": "InAs", "crystal": "InAs", "space_group": "F-43m", "property": "how much a point defect lowers the lattice thermal conductivity", "of": {"defect": "Ge on In's site", "site": "4a (0, 0, 0)", "charge": 1, "unpaired_electrons": 0, "guest's_distance_from_that_site_in_r²SCAN_Å": 0.0, "masses_amu": {"Ge": 72.6, "In": 114.8}, "1e20_per_cm3_as_percent_of_the_atoms": 0.29}, "series": ["Defects on In's site in InAs, at a charge of +1, as scatterers of heat", "Ge on In's site in InAs, at each charge, as a scatterer of heat", "Ge on In's site in different crystals, at a charge of +1, as a scatterer of heat"], "method": {"programs": "VASP 6.6.1 for the forces, phono3py 4.13 for three-phonon scattering and the Boltzmann equation, FourPhonon 1.3 for four-phonon scattering, and our own scripts for the sum over the three lowest branches, isotope scattering (by Tamura's formula), relaxations, force constants and T-matrix", "steps": ["The defect's spin and starting structure were taken from a separate search of ours in VASP, among several structures. By that search's energies in r²SCAN+rVV10, set against HSE06's band edges, this is its stable charge for Fermi levels from 0 to 0.42 eV above the valence-band top, in a gap of 0.43 eV.", "It was relaxed in r²SCAN in supercells of 64 and 216 sites, and from r²SCAN's structure in HSE06 and in PBEsol in 64, each at that method's own lattice constants, in a uniform background charge. Since one k-point can distort a defect in the small supercell, r²SCAN relaxed it there with 4 symmetric ones, and the force that one alone then leaves was taken out of the other two methods' relaxations. Its distances and stretching constants are given for the large supercell in r²SCAN, and for the small one in the other two.", "In each of those, force constants were calculated for the guest and its first neighbours, and for any far-moved or spin-bearing atoms and their neighbours, by moves of ±0.02 Å, with symmetry used for equivalent atoms. In r²SCAN's small supercell that was done for the nearest 17 atoms, out to about the second neighbours, and every method takes the outer ones' part from there. HSE06 and PBEsol take the change from the small supercell to the large one from r²SCAN. Further out, to about 12 Å, the change in the force constants comes from the defect's strain and the pure crystal's third-order constants.", "Each phonon's rate of scattering is the T-matrix's, which holds to all orders for one defect in an endless crystal (after Mingo and others, 2010). It's averaged over the defect's orientations, multiplied by the concentration, and added to the phonon's other rates. A rate that is given for a frequency is a weighted mean over the phonons within about 12% of it, each scaled to it as the fourth power (or within about 20% and as the square, for the pure crystal's). So near a sharp resonance it can be far from the rate at that very frequency. Mass and bonds interfere, so their separate parts don't add up to the whole. A resonance here is a frequency at which one scattering channel's phase shift rises through an odd multiple of π/2, where that channel scatters as strongly as it can. It may be sharp or very broad, and is counted only if the shift goes on by at least 0.1π before it falls back. The shifts are found with the crystal's spectrum smoothed over about 0.2% of its highest frequency, so a resonance that needs a sharper feature of that spectrum, such as a flat band's edge, isn't counted. In 200 tests on coarser grids of frequencies and wavevectors, 96% gave the same result within 3%. In the others the lowest resonance moved by up to 60%, or was found on only one grid.", "The pure crystal was relaxed in each method, at 0 K and with no thermal expansion. HSE06's was relaxed in r²SCAN with the hybrid's change in the forces and stress added, as found in a supercell of 64 atoms.", "Its harmonic force constants come from moving each atom by ±0.02 Å, in r²SCAN in a supercell of 216 atoms. HSE06's and PBEsol's are those, plus the method's own difference from r²SCAN in 64 atoms. Each supercell has one k-point, away from Γ, and a cutoff of 420 eV. The host's In has its d shell in the PAW core. The dipoles' long-range part has VASP's Born charges in PBEsol, and the electronic permittivity in HSE06 from our DFT code. It's multiplied by 1.01 in HSE06 and 0.86 in PBEsol, as fitted to their distant force constants.", "Its third- and fourth-order constants were fitted to the forces in small, randomly shaken supercells, in r²SCAN and in PBEsol. HSE06 has no fit of its own. It takes r²SCAN's, with the third order multiplied by 1.03, the ratio of the two methods' cubic forces in one shaken supercell.", "The conductivity is the lattice's alone, with three-phonon, four-phonon and natural isotope scattering, and is a mean over directions unless one is named. Relaxation times were summed over a mesh of 29,791 wavevectors, except in the three lowest branches, which our own script summed over 6,000 distinct ones that crowd towards Γ. There the three- and four-phonon rates are interpolated, with the three-phonon ones near Γ calculated on meshes two and four times as fine. For longer waves than were calculated, both are taken to fall as the square of the frequency. What the full solution of the Boltzmann equation adds to the relaxation times' result was taken from a mesh of 9,261 wavevectors, and the tunnelling between branches was added."], "known_error": "This method missed our pass mark against measurements at 300 K. For 11 impurities that give few free carriers, r²SCAN's added thermal resistivity is typically off by a factor of 1.6, either way, where the mark was 1.5. The worst three are off by 2.5 to 3, and the conductivity itself typically by 22%. Of 21 pairs of their samples that differ clearly, 15 are in the right order. A twelfth impurity gave no result. It's much worse for dopants that give free carriers. For five in Si, 3C-SiC and GaN, the measured added resistivity is typically four times r²SCAN's, and can be far more, probably because the carriers' own scattering is left out. So these values aren't those of a crystal with that many free carriers. The change in the force constants is cut off beyond the nearest atoms, in every method alike. Against r²SCAN's own forces for a frozen sound wave, on ten dopants, that put the bonds' part of the scattering off by about 10% in the middle of the acoustic band, and by a typical factor of 1.5 (2.7 at worst) at the lowest frequencies tested, either way. Against published calculations of 12 defects, r²SCAN's added resistivity is within 40% for nine. For three shallow dopants it's about two to four times smaller than theirs, which we haven't explained."}, "results": {"r²SCAN": {"mean_conductivity_at_300_K_without_free_carriers_W_per_m_K": {"pure": 25.3, "1e17 per cm³": 25.3, "1e18 per cm³": 25.2, "1e19 per cm³": 24.4, "1e20 per cm³": 20.1, "1e21 per cm³": 11.7}, "defects_per_cm3_that_lower_it_by": {"a tenth": 3.5e+19, "half": 7.7e+20}, "with_1e20_defects_per_cm3": {"fall_at_300_K_percent": 21, "added_thermal_resistivity_at_300_K_m_K_per_kW": 10, "conductivity_at_300_K_with_part_of_the_scattering_W_per_m_K": {"the change of mass alone": 23.2, "the change of the bonds alone": 21.2}, "other_conductivities_W_per_m_K": {"at 200 K": {"pure": 42.9, "with_defects": 30.5}, "at 400 K": {"pure": 17.5, "with_defects": 14.8}, "at 600 K": {"pure": 10.3, "with_defects": 9.3}, "with boundaries that limit free paths to 20 nm, at 300 K": {"pure": 3.37, "with_defects": 2.93}, "with boundaries that limit free paths to 100 nm, at 300 K": {"pure": 7.73, "with_defects": 6.22}, "with boundaries that limit free paths to 1000 nm, at 300 K": {"pure": 16.4, "with_defects": 12.5}}, "below_which_half_of_the_heat_is_carried_by_relaxation_times_at_300_K": {"frequency_THz": {"pure": 1.1}, "free_path_nm": {"pure": 420}}, "mean_scattering_rates_of_phonons_at_300_K_per_ns": {"0.5 THz": {"by_the_defects": 0.028, "by_their_mass_alone": 0.0085, "by_their_bonds_alone": 0.018, "in_the_pure_crystal": 2.8}, "1 THz": {"by_the_defects": 0.99, "by_their_mass_alone": 0.21, "by_their_bonds_alone": 0.68, "in_the_pure_crystal": 5.0}, "1.5 THz": {"by_the_defects": 18, "by_their_mass_alone": 3.4, "by_their_bonds_alone": 17, "in_the_pure_crystal": 29}, "2 THz": {"by_the_defects": 54, "by_their_mass_alone": 9.7, "by_their_bonds_alone": 37, "in_the_pure_crystal": 100}}}, "lowest_resonance": {"frequency_THz": 2.4}, "the_guest's_neighbours": [{"to": "4 As", "distance_Å": 2.49, "stretching_constant_eV_per_Å2": 5.0}], "In's_neighbours_in_the_pure_crystal": [{"to": "4 As", "distance_Å": 2.65, "stretching_constant_eV_per_Å2": 5.2}], "principal_stiffnesses_against_moving_that_atom_alone_eV_per_Å2": {"Ge": [9.6, 9.6, 9.6], "In in the pure crystal": [8.2, 8.2, 8.2]}}, "HSE06": {"mean_conductivity_at_300_K_without_free_carriers_W_per_m_K": {"pure": 28.4, "1e17 per cm³": 28.4, "1e18 per cm³": 28.3, "1e19 per cm³": 27.5, "1e20 per cm³": 22.8, "1e21 per cm³": 13.1}, "defects_per_cm3_that_lower_it_by": {"a tenth": 3.8e+19, "half": 7.7e+20}, "with_1e20_defects_per_cm3": {"fall_at_300_K_percent": 20, "added_thermal_resistivity_at_300_K_m_K_per_kW": 8.8, "conductivity_at_300_K_with_part_of_the_scattering_W_per_m_K": {"the change of mass alone": 26.2, "the change of the bonds alone": 24.1}, "other_conductivities_W_per_m_K": {"at 200 K": {"pure": 47.7, "with_defects": 34.5}, "at 400 K": {"pure": 19.9, "with_defects": 16.8}, "at 600 K": {"pure": 11.9, "with_defects": 10.7}, "with boundaries that limit free paths to 20 nm, at 300 K": {"pure": 3.5, "with_defects": 3.06}, "with boundaries that limit free paths to 100 nm, at 300 K": {"pure": 8.21, "with_defects": 6.68}, "with boundaries that limit free paths to 1000 nm, at 300 K": {"pure": 18.0, "with_defects": 14.0}}, "below_which_half_of_the_heat_is_carried_by_relaxation_times_at_300_K": {"frequency_THz": {"pure": 1.1}, "free_path_nm": {"pure": 470}}, "mean_scattering_rates_of_phonons_at_300_K_per_ns": {"0.5 THz": {"by_the_defects": 0.024, "by_their_mass_alone": 0.0075, "by_their_bonds_alone": 0.015, "in_the_pure_crystal": 2.5}, "1 THz": {"by_the_defects": 0.71, "by_their_mass_alone": 0.18, "by_their_bonds_alone": 0.45, "in_the_pure_crystal": 4.1}, "1.5 THz": {"by_the_defects": 12, "by_their_mass_alone": 2.3, "by_their_bonds_alone": 10, "in_the_pure_crystal": 23}, "2 THz": {"by_the_defects": 50, "by_their_mass_alone": 11, "by_their_bonds_alone": 38, "in_the_pure_crystal": 88}}}, "lowest_resonance": {"frequency_THz": 2.5}, "the_guest's_neighbours": [{"to": "4 As", "distance_Å": 2.49, "stretching_constant_eV_per_Å2": 5.2}], "In's_neighbours_in_the_pure_crystal": [{"to": "4 As", "distance_Å": 2.65, "stretching_constant_eV_per_Å2": 5.3}], "principal_stiffnesses_against_moving_that_atom_alone_eV_per_Å2": {"Ge": [10.3, 10.3, 10.3], "In in the pure crystal": [8.4, 8.4, 8.4]}}, "PBEsol": {"mean_conductivity_at_300_K_without_free_carriers_W_per_m_K": {"pure": 21.6, "1e17 per cm³": 21.6, "1e18 per cm³": 21.5, "1e19 per cm³": 20.8, "1e20 per cm³": 17.1, "1e21 per cm³": 10.4}, "defects_per_cm3_that_lower_it_by": {"a tenth": 3.5e+19, "half": 8.9e+20}, "with_1e20_defects_per_cm3": {"fall_at_300_K_percent": 20, "added_thermal_resistivity_at_300_K_m_K_per_kW": 12, "conductivity_at_300_K_with_part_of_the_scattering_W_per_m_K": {"the change of mass alone": 19.8, "the change of the bonds alone": 18.0}, "other_conductivities_W_per_m_K": {"at 200 K": {"pure": 37.1, "with_defects": 26.5}, "at 400 K": {"pure": 14.6, "with_defects": 12.3}, "at 600 K": {"pure": 8.51, "with_defects": 7.69}, "with boundaries that limit free paths to 20 nm, at 300 K": {"pure": 3.21, "with_defects": 2.78}, "with boundaries that limit free paths to 100 nm, at 300 K": {"pure": 7.06, "with_defects": 5.63}, "with boundaries that limit free paths to 1000 nm, at 300 K": {"pure": 14.2, "with_defects": 10.9}}, "below_which_half_of_the_heat_is_carried_by_relaxation_times_at_300_K": {"frequency_THz": {"pure": 1.0}, "free_path_nm": {"pure": 360}}, "mean_scattering_rates_of_phonons_at_300_K_per_ns": {"0.5 THz": {"by_the_defects": 0.034, "by_their_mass_alone": 0.01, "by_their_bonds_alone": 0.02, "in_the_pure_crystal": 3.2}, "1 THz": {"by_the_defects": 1.6, "by_their_mass_alone": 0.3, "by_their_bonds_alone": 1.2, "in_the_pure_crystal": 7.5}, "1.5 THz": {"by_the_defects": 32, "by_their_mass_alone": 6.3, "by_their_bonds_alone": 30, "in_the_pure_crystal": 40}, "2 THz": {"by_the_defects": 49, "by_their_mass_alone": 11, "by_their_bonds_alone": 37, "in_the_pure_crystal": 110}}}, "lowest_resonance": {"frequency_THz": 2.2}, "the_guest's_neighbours": [{"to": "4 As", "distance_Å": 2.5, "stretching_constant_eV_per_Å2": 4.9}], "In's_neighbours_in_the_pure_crystal": [{"to": "4 As", "distance_Å": 2.65, "stretching_constant_eV_per_Å2": 5.2}], "principal_stiffnesses_against_moving_that_atom_alone_eV_per_Å2": {"Ge": [9.4, 9.4, 9.4], "In in the pure crystal": [7.9, 7.9, 7.9]}}}, "agreement": "At 300 K, 1e20 of these defects per cm³ lower the mean conductivity by 21% in r²SCAN, 20% in HSE06 and 20% in PBEsol. So the methods roughly agree on the added resistivity, whose largest value is 1.36 times the smallest. Beside that of the In that it replaces, the guest's mean stiffness is 18% higher in r²SCAN, 23% higher in HSE06 and 19% higher in PBEsol. In every method the change of the bonds alone scatters more than that of mass. The lowest resonance is at 2.4 THz in r²SCAN, 2.5 THz in HSE06 and 2.2 THz in PBEsol.", "structure": {"host": {"cell_in_Å": {"r²SCAN": {"a": 6.131}, "HSE06": {"a": 6.109}, "PBEsol": {"a": 6.123}}, "sites_in_r²SCAN": [["In", "4a", 0.0, 0.0, 0.0], ["As", "4c", 0.25, 0.25, 0.25]], "starting_structure": "a measured one from the Crystallography Open Database"}, "the_guest's_place_in_r²SCAN_as_fractions_of_the_cell": [0.0, 0.0, 0.0], "nearby_atoms_in_r²SCAN_in_Å_from_the_guest_with_x_along_a_and_y_in_the_plane_of_a_and_b": [["Ge", 0.0, 0.0, 0.0], ["As", 1.44, 1.44, 1.44], ["As", -1.44, -1.44, 1.44], ["As", -1.44, 1.44, -1.44], ["As", 1.44, -1.44, -1.44], ["In", -3.04, -0.04, -3.04], ["In", 3.04, -0.04, 3.04], ["In", 3.04, -3.04, 0.04], ["In", -0.04, -3.04, -3.04], ["In", -3.04, 3.04, 0.04], ["In", -0.04, 3.04, 3.04], ["In", 3.04, 3.04, -0.04], ["In", -3.05, -3.04, -0.03], ["In", 0.04, 3.04, -3.04], ["In", 0.03, -3.05, 3.04], ["In", 3.04, 0.04, -3.04], ["In", -3.05, 0.03, 3.04]]}, "notes": {"on all the methods": ["These values are for this defect alone, spread at random, with no clusters or precipitates. The higher concentrations may be far more than the crystal can dissolve.", "A charged defect comes with free carriers or with other defects that balance its charge, and their own scattering is left out, as is any heat that carriers conduct. For a shallow dopant, the free carriers can scatter more than the dopant does.", "The charge's pull on the ions is included only within the supercell. In 16 tests in r²SCAN, carrying it on to 11 Å by Coulomb's law typically raised the added resistivity by about 10% (from −4 to +21%), so it's probably a little low here, unless other charges screen that pull. The rates at the lowest frequencies typically rose by half, and at most nearly threefold, while some others fell. In 56 more tests it moved the lowest resonance by over 10% in about a tenth, and at most by a factor of two.", "Spin–orbit coupling is left out.", "In r²SCAN, the added resistivity at 1e20 per cm³ changes by 1.6% without the finest mesh of wavevectors, by relaxation times, and by 4.6% if the second neighbours' own force constants come from the strain alone.", "The pure crystal's band gap closes, or nearly so, at Γ in r²SCAN and PBEsol. The supercells' k-points avoid Γ, and have a gap.", "The pure crystal's own force constants and scattering rates were calculated once beforehand, in 125 core-hours, which the runs below leave out.", "VASP prints its BRMIX warning once in a charged cell's first, rough run, since that starts from neutral atoms' density. That one is harmless."]}, "run_times": ["r²SCAN relaxation in VASP, 2 runs (64 to 216 atoms): 569 to 1,509 s each on 32 vCPUs (AMD EPYC, Intel Xeon).", "r²SCAN relaxation in VASP (64 atoms): 94 s on 16 vCPUs (AMD EPYC).", "r²SCAN force constants in VASP (64 atoms): 863 s on 16 vCPUs (Intel Xeon).", "the change in the force constants, and the supercell's stability, 4 runs: 2 s each on 4 vCPUs (AMD EPYC, Intel Xeon).", "r²SCAN force constants in VASP, 2 runs (216 atoms): 1,333 to 2,167 s each on 32 vCPUs (AMD EPYC).", "the T-matrix, and the Boltzmann equation in phono3py, 3 runs: 319 to 381 s each on 16 vCPUs (AMD EPYC).", "the scattering's phase shifts, for any resonances, 3 runs: 88 to 98 s each on 16 vCPUs (Intel Xeon).", "HSE06 relaxation in VASP (64 atoms): 325 s on 16 vCPUs (AMD EPYC).", "HSE06 force constants in VASP (64 atoms): 1,156 s on 16 vCPUs (AMD EPYC).", "PBEsol relaxation in VASP, 2 runs (64 atoms): 323 to 330 s each on 16 vCPUs (AMD EPYC).", "PBEsol force constants in VASP (64 atoms): 171 s on 16 vCPUs (AMD EPYC)."]}